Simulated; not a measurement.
{"formula": "AuSb2F12", "space_group": "P-1", "property": "electronic permittivity and Born charges", "method": {"name": "HSE06 perturbation theory, with the ions held, on the structure from r²SCAN+rVV10, in its magnetic order", "program": "dft", "known_error": "In our tests of HSE06 on 15 magnetic insulators, beside four in which it gave no value or didn't finish, the electronic permittivity was typically 6% from the measured one, and no crystal's mean error was much over 10%, except in two compounds of Eu, whose values were 20 and 51% too high, but no tested crystal was made of layers or chains or had a moment on a 4d or 5d metal."}, "notes": ["The indices and the reflectance, at normal incidence, hold well below the gap and above the vibrations, and the polarisability is by Clausius and Mossotti's relation. A single permittivity is a mean over directions, and the single index and the reflectance follow from the mean electronic permittivity. The principal indices are listed lowest first, and the birefringence is their spread.", "Tensors have x along a and y in the plane of a and b, and a Born tensor is that of the atom at its site's listed position, with a row for each direction of the field. An element's sites are numbered in the structure's order.", "The structure's stability wasn't tested in HSE06.", "The values leave out spin–orbit coupling.", "The remaining notes are on the crystal's structure and ground state.", "Without a U, the gap in r²SCAN+rVV10 of a compound with moments on an open d shell can be several times too narrow.", "With spin–orbit coupling a gap in r²SCAN+rVV10 is usually too narrow, so it needn't be nearer the real one than the gap without.", "r²SCAN+rVV10 can choose the wrong magnetic order, or give one to a crystal that really has none."], "caution": "The crystal's structure or ground state is in some doubt; see the notes after the results.", "structure": {"cell": {"a": 5.035, "b": 5.234, "c": 8.485, "alpha": 78.66, "beta": 90.27, "gamma": 72.53}, "sites": [["Au", "1a", 0, 0, 0], ["Sb", "2i", 0.2452, 0.5387, 0.7251], ["F", "2i", 0.1247, 0.2431, 0.2741], ["F", "2i", 0.1559, 0.2852, 0.6258], ["F", "2i", 0.1864, 0.3148, 0.9331], ["F", "2i", 0.3222, 0.7634, 0.8718], ["F", "2i", 0.3296, 0.7577, 0.5455], ["F", "2i", 0.379, 0.6736, 0.225]], "relaxed_in": "r²SCAN+rVV10", "starting_structure": "a guess, made by putting other elements into another crystal's structure, and relaxing or resizing it with learned potentials"}, "values": {"electronic_permittivity": 2.29, "refractive_index": 1.51, "principal_refractive_indices": [1.47, 1.53, 1.544], "birefringence": 0.074, "reflectance_below_the_gap": 0.042, "electronic_polarisability_Å3_per_formula_unit": 15.0, "electronic_permittivity_tensor": [[2.27, 0.01, -0.09], [0.01, 2.38, 0.02], [-0.09, 0.02, 2.24]], "born_charges_e": [{"site": "Au", "mean": 2.41, "tensor": [[2.35, 0.17, -0.3], [0, 2.91, 0.14], [-0.64, 0.01, 1.97]]}, {"site": "Sb", "mean": 4.32, "tensor": [[4.09, 0, -0.49], [0.26, 4.37, -0.02], [0.09, 0.2, 4.51]]}, {"site": "F1", "mean": -0.82, "tensor": [[-0.88, 0.14, 0.04], [0.19, -0.85, -0.09], [-0.03, -0.08, -0.72]]}, {"site": "F2", "mean": -0.81, "tensor": [[-0.74, -0.18, -0.05], [-0.18, -0.86, -0.09], [-0.14, -0.18, -0.84]]}, {"site": "F3", "mean": -1.07, "tensor": [[-1.0, -0.53, 0.56], [-0.55, -1.12, 0.61], [0.39, 0.41, -1.07]]}, {"site": "F4", "mean": -1.06, "tensor": [[-0.71, 0.12, 0.11], [0.04, -1.46, -0.74], [0.03, -0.61, -1.02]]}, {"site": "F5", "mean": -0.81, "tensor": [[-0.7, -0.04, 0.2], [-0.06, -0.69, 0.09], [0.2, 0.12, -1.04]]}, {"site": "F6", "mean": -0.96, "tensor": [[-1.24, 0.4, -0.22], [0.3, -0.84, 0.18], [-0.22, 0.13, -0.8]]}]}, "ground_state": {"method": "r²SCAN+rVV10", "program": "dft", "energy_above_hull_meV_per_atom": 0, "magnetic_order": "antiferromagnetic"}, "notes_on_the_results": {"notes": ["The remaining notes are on the crystal's structure and ground state.", "The ground state's band edges weren't searched for again with spin–orbit coupling, so its gap with that may be too wide."]}, "run_times": {"this_property": ["HSE06 single point (30 atoms, 12 k-points, spin-polarised): 62 s on 16 vCPUs (AMD EPYC).", "HSE06 DFPT permittivity and Born charges with their ground state (30 atoms, 12 k-points, further k-points of its own for the field's response, spin-polarised): 7.4 min on 32 vCPUs (Intel Xeon).", "Together these used 4.2 vCPU-hours."]}}